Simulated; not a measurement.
{"formula": "LaAuS2", "space_group": "Pbcm", "property": "relaxed structure and formation energy", "method": {"name": "r²SCAN", "program": "dft", "known_error": "On compounds other than oxides and halides in our tests, it missed measured formation enthalpies by 0.06 eV per atom and volumes by 1.6% on average. Its competing phases and elements may have used any of our builds. Put on one zero, their energies agreed within 0.13 meV per atom in nine of ten, but about one magnetic run in fifty ended in another state."}, "notes": ["A learned potential took the relaxation's first steps, and DFT finished it. No distortion of lower symmetry was looked for, except any that an order of spins or orbitals brings, so the crystal may be unstable against one.", "The values with spin–orbit coupling rest on a further run, with no atom moved. All the others leave it out.", "The hull is built from a list of measured and predicted phases of these elements, in the same method. Most of those were relaxed by a learned potential and then loosely by DFT, which in a few left the potential's cell as it was.", "In our tests the cohesive energies of 22 transition metals missed by 0.4 eV per atom on average, and a compound carries its elements' errors in proportion.", "A label such as S1 counts that element's sites, in the structure's order.", "The formation energy is relative to double hcp La, fcc Au and orthorhombic S₈.", "The gap in r²SCAN is typically 20 to 30% too narrow, by our tests."], "values": {"formation_energy_eV_per_atom": -1.573, "energy_above_hull_meV_per_atom": 42, "cohesive_energy_eV_per_atom": 4.89, "band_gap_eV": 1.6, "gap_is_direct": false, "least_direct_gap_eV": 1.69, "density_g_per_cm3": 7.2, "volume_Å3_per_atom": 23.05, "magnetic_order": "none", "formation_energy_with_spin_orbit_eV_per_atom": -1.569, "band_gap_with_spin_orbit_eV": 1.53, "least_direct_gap_with_spin_orbit_eV": 1.65, "dimensions_of_bonding": 3, "is_polar": false, "nearest_neighbours_Å": {"Au–S": 2.36, "La–S": 2.94}, "neighbours": {"La": "7 S (6 at 2.94 to 3.09 and 1 at 3.66 Å) and 4 Au (2 at 3.30 and 2 at 3.62 Å) [2 more S at 4.22 Å]", "Au": "5 S (2 at 2.36, 1 at 2.71 and 2 at 3.30 Å, the nearest two 148° apart) and 2 La at 3.30 Å [distorted AuS₃ trigonal plane; 1 more S at 3.63 Å]", "S1": "1 Au at 2.71 Å and 4 La at 2.94 Å", "S2": "4 Au (2 at 2.36 and 2 at 3.30 Å, the nearest two 113° apart) and 3 La (1 at 2.98, 1 at 3.09 and 1 at 3.66 Å)"}, "shortest_distances_of_other_pairs_Å": {"Au–Au": 3.7}, "lowest_mixture_of_other_formulas": [{"formula": "La2S3", "space_group": "Pnma", "share_of_atoms": 0.625, "formation_energy_eV_per_atom": -2.517, "structure_is_from": "the Materials Project"}, {"formula": "Au2S", "space_group": "Pn-3m", "share_of_atoms": 0.375, "formation_energy_eV_per_atom": -0.112, "structure_is_from": "the Materials Project"}], "energy_above_that_mixture_meV_per_atom": 42}, "structure": {"cell": {"a": 6.344, "b": 7.392, "c": 7.866}, "sites": [["La", "4d", 0.1612, 0.0373, 0.25], ["Au", "4c", 0.4963, 0.25, 0], ["S", "4c", 0.9234, 0.25, 0], ["S", "4d", 0.3947, 0.4047, 0.25]], "relaxed_in": "r²SCAN", "before_relaxation": {"source": "a calculated one from the Open Quantum Materials Database", "space_group": "P2_1/c", "cell": {"a": 6.286, "b": 7.362, "c": 7.949, "beta": 90.18}, "sites": [["La", "4e", 0.1624, 0.0341, 0.251], ["Au", "4e", 0.493, 0.7456, 0.5017], ["S", "4e", 0.0728, 0.748, 0.5], ["S", "4e", 0.388, 0.0991, 0.7457]]}}, "notes_on_the_results": {"notes": ["The crystal's relaxation began in space group P2_1/c with 16 atoms in the primitive cell, and ended within 0.03 Å of the higher symmetry of space group Pbcm.", "Through its 7 S, La shares faces with 2 La, edges with 2 La and 6 Au, and corners with 8 La and 4 Au. Through its 5 S, Au shares edges with 6 La and 4 Au, and corners with 4 La and 4 Au (Au–S–Au 144°).", "Another structure of this formula, one from Alexandria in space group Pnnm, lies 28 meV per atom below the crystal. That structure has a formation energy of −1.601 eV per atom and 25.7 Å³ per atom, and is listed with 8 atoms in its primitive cell. On its own mesh of k-points, that structure's gap is 2.1 eV in r²SCAN.", "The relaxed crystal is itself among the listed phases, one built by analogy with a form of LaCuS₂.", "No moments survive from a start with parallel spins.", "The band gap is indirect, from the zone-boundary point k = (0.5, 0, 0) to Γ. The least direct gap lies at the zone-boundary point k = (0.5, 0, 0). Here k is in the reciprocal axes of the conventional cell."]}, "run_times": {"relaxation_and_ground_state": ["The learned potential PET-MAD, first guess at the structure, which DFT may not use (16 atoms): 17 s on 4 vCPUs (AMD EPYC).", "r²SCAN single point, 2 runs (16 atoms): 8 s (3×3×3 k-mesh) and 23 s (36 k-points, spin-polarised) on 4 vCPUs (AMD EPYC).", "r²SCAN relaxation, 2 runs (16 atoms): 13 s (36 k-points, 8 steps) and 13 s (120 k-points, 2 steps) on 16 vCPUs (AMD EPYC).", "r²SCAN single point with band energies, 2 runs (16 atoms, 36 k-points): 10 s (bands at 45 k-points) and 12 s (bands at 56 k-points) on 16 vCPUs (AMD EPYC).", "r²SCAN single point with band energies, 4 runs (16 atoms, 36 k-points): from 13 s (bands at 7 k-points) to 15 s (bands at 15 k-points) on 4 vCPUs (AMD EPYC), summing to 57 s.", "r²SCAN+SOC single point with band energies (16 atoms, 3×3×3 k-mesh, bands at 14 k-points): 19 s on 16 vCPUs (AMD EPYC).", "Together these used 25 vCPU-minutes."]}}